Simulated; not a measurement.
{"formula": "CsCuO", "space_group": "Cmcm", "property": "Seebeck coefficient against doping and temperature", "of": {"carriers": "electrons"}, "method": {"name": "Boltzmann equation at a constant relaxation time, on r²SCAN's bands with spin–orbit coupling and without rVV10", "program": "The DFT code and BoltzTraP2 26.3.1", "known_error": "In our only tests with gaps over 1 eV in r²SCAN, on three oxides and TiCoSb, whose gaps reach 2.2 eV, it fell short of all 14 measured coefficients, typically by a third."}, "notes": ["BoltzTraP2 interpolated the bands from 334 k-points that symmetry leaves distinct, and misses further points near the edges by about 1 meV.", "Each mass is that of one parabolic band with as many electrons and the same conductivity or Seebeck coefficient. Those are of the electrons alone, and count the undoped crystal's own among them.", "The values without an axis are for grains of all orientations side by side.", "While one sign of carrier conducts, the coefficient depends on how the relaxation time changes with energy, and not on its length. The second set of values has scattering in proportion to the density of states, which in doped crystals missed measurements by more, nearly always falling short, and sometimes had the wrong sign.", "The highest power factor is sought among the dopings of 10¹⁷ to 10²¹ per cm³ that give the coefficient the carriers' own sign, and leave the Fermi level within 0.5 eV of the gap.", "Doping only moves the Fermi level in the static crystal's bands, which is crude at 10²¹ per cm³. Phonon drag and polarons are left out, and whether the crystal can be so doped or so heated isn't calculated.", "The remaining notes are on the crystal's structure and ground state.", "r²SCAN+rVV10 puts Cu's and Ag's filled d levels too high, so such a compound's gap is typically 0.8 to 1.5 eV too narrow, and can close."], "caution": "Some of these results are doubtful; see the notes after them.", "values": {"net_doping_per_cm3": [1e+18, 1e+19, 1e+20, 1e+21], "seebeck_coefficient_microvolt_per_K": {"300 K": [-537, -341, -162, -44], "600 K": [-632, -434, -242, -83], "900 K": [-663, -485, -290, -113]}, "seebeck_coefficient_with_scattering_by_density_of_states_microvolt_per_K": {"300 K": [-466, -272, -110, -26], "600 K": [-578, -381, -196, -55], "900 K": [-626, -439, -247, -82]}, "seebeck_coefficient_by_axis_microvolt_per_K": {"a": {"300 K": [-544, -350, -185, -56], "600 K": [-663, -466, -274, -102], "900 K": [-713, -519, -323, -138]}, "b": {"300 K": [-529, -333, -152, -53], "600 K": [-627, -430, -239, -91], "900 K": [-683, -487, -293, -122]}, "c": {"300 K": [-540, -345, -166, -38], "600 K": [-631, -433, -240, -75], "900 K": [-646, -479, -283, -104]}}, "conductivity_over_relaxation_time_1e18_per_ohm_m_s": {"300 K": [0.045, 0.45, 4.2, 34], "600 K": [0.039, 0.39, 3.8, 33], "900 K": [0.037, 0.36, 3.5, 32]}, "conductivity_over_relaxation_time_by_axis_1e18_per_ohm_m_s": {"a": {"300 K": [0.0075, 0.074, 0.7, 9.2], "600 K": [0.0077, 0.077, 0.78, 9.3], "900 K": [0.0084, 0.083, 0.84, 9.4]}, "b": {"300 K": [0.046, 0.45, 4.1, 32], "600 K": [0.037, 0.37, 3.6, 32], "900 K": [0.035, 0.34, 3.4, 32]}, "c": {"300 K": [0.082, 0.82, 7.8, 60], "600 K": [0.072, 0.72, 7.0, 58], "900 K": [0.068, 0.66, 6.4, 55]}}, "undoped_seebeck_coefficient_microvolt_per_K": {"600 K": -117, "900 K": -86}, "undoped_seebeck_coefficient_with_scattering_by_density_of_states_microvolt_per_K": {"600 K": -534, "900 K": -337}, "undoped_seebeck_coefficient_by_axis_microvolt_per_K": {"a": {"600 K": -842, "900 K": -693}, "b": {"600 K": -1067, "900 K": -799}, "c": {"600 K": 158, "900 K": 125}}, "undoped_conductivity_over_relaxation_time_1e18_per_ohm_m_s": {"600 K": 7.7e-05, "900 K": 0.0077}, "undoped_conductivity_over_relaxation_time_by_axis_1e18_per_ohm_m_s": {"a": {"600 K": 1e-05, "900 K": 0.0011}, "b": {"600 K": 4.4e-05, "900 K": 0.0043}, "c": {"600 K": 0.00018, "900 K": 0.018}}, "undoped_carriers_of_each_sign_per_cm3": {"600 K": 1100000000000000.0, "900 K": 1.2e+17}, "fermi_level_above_the_conduction_band_bottom_eV": {"300 K": [-0.09, -0.03, 0.04, 0.23], "600 K": [-0.25, -0.13, 0.0, 0.22], "900 K": [-0.43, -0.25, -0.06, 0.2]}, "conductivity_mass_in_electron_masses": {"300 K": [0.62, 0.63, 0.67, 0.83], "600 K": [0.72, 0.72, 0.75, 0.85], "900 K": [0.78, 0.78, 0.8, 0.88]}, "seebeck_mass_in_electron_masses": {"300 K": [1.4, 1.4, 1.5, 1.5], "600 K": [1.5, 1.5, 1.5, 1.4], "900 K": [1.4, 1.4, 1.4, 1.4]}, "highest_power_factor_over_relaxation_time_1e10_W_per_m_K2_s": {"300 K": 11, "600 K": 27, "900 K": 44}, "doping_at_that_power_factor_per_cm3": {"300 K": 1e+20, "600 K": 3e+20, "900 K": 6e+20}, "seebeck_coefficient_at_that_power_factor_microvolt_per_K": {"300 K": -142, "600 K": -149, "900 K": -153}, "gap_of_these_bands_eV": 1.25}, "structure": {"cell": {"a": 5.958, "b": 10.303, "c": 4.925}, "sites": [["Cs", "4c", 0, 0.317, 0.25], ["Cu", "4a", 0, 0, 0], ["O", "4c", 0, 0.8709, 0.25]], "relaxed_in": "r²SCAN+rVV10", "starting_structure": "a measured one from the Crystallography Open Database"}, "ground_state": {"method": "r²SCAN+rVV10", "program": "dft", "energy_above_hull_meV_per_atom": 0, "magnetic_order": "none"}, "notes_on_the_results": {"notes": ["The undoped crystal's own electrons and holes change the coefficient by 10 μV/K or more up to 10¹⁸ per cm³ at 900 K, and the second set's often at heavier doping and lower temperature too. Those values hang on the gap, and on giving electrons and holes the same relaxation time. r²SCAN usually makes a gap too narrow. HSE06 gives these bands a gap of 2.20 eV.", "The bands have a gap of 1.25 eV, against a gap of 1.25 eV without spin–orbit coupling.", "Within 0.3 eV of their bottom, the conduction bands have minima at a point near k = (0.01, 0.21, 0) (2 valleys). Here k is in the reciprocal axes of the conventional cell. Valleys with a barrier of under 15 meV between them count as one.", "The undoped values hang on the gap, and the coefficient above all on the assumption that electrons and holes have the same relaxation time. At 600 K they hold only for a perfect crystal, since a real one's defects can outnumber so few carriers. At 600 K the coefficient can be tens of μV/K off, since the sums count no state over 18 kT from the Fermi level. At 300 K the gap is too wide for the sums to give them."]}, "run_times": {"this_property": ["r²SCAN single point, 2 runs (6 atoms): 5 s (72 k-points) and 9 s (256 k-points) on 4 vCPUs (AMD EPYC).", "r²SCAN single point with band energies, 3 runs (6 atoms, 72 k-points): from 5 s (bands at 26 k-points) to 10 s (bands at 85 k-points) on 4 vCPUs (AMD EPYC), summing to 21 s.", "r²SCAN+SOC single point with band energies, 3 runs (6 atoms, 72 k-points): from 10 s (bands at 58 k-points) to 20 s (bands at 186 k-points) on 16 vCPUs (AMD EPYC), summing to 43 s.", "BoltzTraP2, band interpolation and Boltzmann transport (6 atoms, 5 bands, 334 irreducible k-points): 4 s on 4 vCPUs (AMD EPYC).", "BoltzTraP2, band interpolation and search for valleys (6 atoms, 5 bands, 334 irreducible k-points): 3 s on 4 vCPUs (AMD EPYC).", "Together these used 14 vCPU-minutes."]}}